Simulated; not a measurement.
{"formula": "Si2Te3S", "space_group": "Cm", "property": "Seebeck coefficient against doping and temperature", "of": {"carriers": "holes"}, "method": {"name": "Boltzmann equation at a constant relaxation time, on r²SCAN's bands with spin–orbit coupling and without rVV10", "program": "The DFT code and BoltzTraP2 26.3.1", "known_error": "In our tests on 18 doped crystals with gaps under 1 eV in r²SCAN, it missed 76 measured coefficients by 24 μV/K in the median, and nine in ten by under 100."}, "notes": ["BoltzTraP2 interpolated the bands from 291 k-points that symmetry leaves distinct, and misses further points near the edges by about 1 meV.", "Each mass is that of one parabolic band with as many holes and the same conductivity or Seebeck coefficient. Those are of the holes alone, and count the undoped crystal's own among them.", "The values without an axis are for grains of all orientations side by side. In so low a symmetry the axes are the conductivity's principal ones, which are found anew at each doping and temperature.", "While one sign of carrier conducts, the coefficient depends on how the relaxation time changes with energy, and not on its length. The second set of values has scattering in proportion to the density of states, which in doped crystals missed measurements by more, nearly always falling short, and sometimes had the wrong sign.", "The highest power factor is sought among the dopings of 10¹⁷ to 10²¹ per cm³ that give the coefficient the carriers' own sign, and leave the Fermi level within 0.5 eV of the gap.", "Doping only moves the Fermi level in the static crystal's bands, which is crude at 10²¹ per cm³. Phonon drag and polarons are left out, and whether the crystal can be so doped or so heated isn't calculated.", "The remaining notes are on the crystal's structure and ground state.", "Without spin–orbit coupling, a narrow gap in r²SCAN+rVV10 of a compound of Sb, Te, Hg or Tl can be too wide as well as too narrow."], "caution": "Some of these results are doubtful; see the notes after them.", "values": {"net_doping_per_cm3": [1e+18, 1e+19, 1e+20, 1e+21], "seebeck_coefficient_microvolt_per_K": {"300 K": [607, 410, 225, 78], "600 K": [701, 504, 308, 124], "900 K": [166, 529, 345, 150]}, "seebeck_coefficient_with_scattering_by_density_of_states_microvolt_per_K": {"300 K": [515, 320, 150, 48], "600 K": [623, 436, 245, 82], "900 K": [-453, 379, 292, 109]}, "seebeck_coefficient_by_axis_microvolt_per_K": {"best conducting": {"300 K": [602, 405, 219, 80], "600 K": [708, 511, 314, 128], "900 K": [75, 540, 350, 154]}, "second": {"300 K": [618, 421, 234, 73], "600 K": [693, 497, 301, 118], "900 K": [371, 519, 337, 143]}, "third": {"300 K": [596, 400, 219, 83], "600 K": [702, 506, 311, 129], "900 K": [24, 525, 350, 157]}}, "conductivity_over_relaxation_time_1e18_per_ohm_m_s": {"300 K": [0.018, 0.18, 1.7, 16], "600 K": [0.016, 0.16, 1.6, 14], "900 K": [0.027, 0.14, 1.3, 12]}, "conductivity_over_relaxation_time_by_axis_1e18_per_ohm_m_s": {"best conducting": {"300 K": [0.022, 0.22, 2.2, 21], "600 K": [0.02, 0.2, 2.0, 19], "900 K": [0.034, 0.18, 1.7, 16]}, "second": {"300 K": [0.021, 0.21, 2.1, 18], "600 K": [0.019, 0.19, 1.9, 16], "900 K": [0.029, 0.16, 1.5, 13]}, "third": {"300 K": [0.01, 0.1, 0.96, 8.9], "600 K": [0.0089, 0.088, 0.87, 8.0], "900 K": [0.019, 0.078, 0.76, 6.8]}}, "undoped_seebeck_coefficient_microvolt_per_K": {"600 K": -400, "900 K": -305}, "undoped_seebeck_coefficient_with_scattering_by_density_of_states_microvolt_per_K": {"600 K": -762, "900 K": -525}, "undoped_seebeck_coefficient_by_axis_microvolt_per_K": {"best conducting": {"600 K": -489, "900 K": -378}, "second": {"600 K": -515, "900 K": -368}, "third": {"600 K": -129, "900 K": -116}}, "undoped_conductivity_over_relaxation_time_1e18_per_ohm_m_s": {"600 K": 0.00093, "900 K": 0.032}, "undoped_conductivity_over_relaxation_time_by_axis_1e18_per_ohm_m_s": {"best conducting": {"600 K": 0.0013, "900 K": 0.044}, "second": {"600 K": 0.00077, "900 K": 0.026}, "third": {"600 K": 0.00074, "900 K": 0.026}}, "undoped_carriers_of_each_sign_per_cm3": {"600 K": 1.4e+16, "900 K": 5.3e+17}, "fermi_level_below_the_valence_band_top_eV": {"300 K": [-0.11, -0.05, 0.02, 0.14], "600 K": [-0.29, -0.17, -0.04, 0.12], "900 K": [-0.47, -0.31, -0.13, 0.08]}, "conductivity_mass_in_electron_masses": {"300 K": [1.6, 1.6, 1.6, 1.8], "600 K": [1.8, 1.8, 1.8, 2.0], "900 K": [2.1, 2.1, 2.1, 2.4]}, "seebeck_mass_in_electron_masses": {"300 K": [2.4, 2.4, 2.6, 2.7], "600 K": [2.5, 2.5, 2.5, 2.4], "900 K": [2.3, 2.3, 2.3, 2.0]}, "highest_power_factor_over_relaxation_time_1e10_W_per_m_K2_s": {"300 K": 11, "600 K": 24, "900 K": 28}, "doping_at_that_power_factor_per_cm3": {"300 K": 4e+20, "600 K": 6e+20, "900 K": 7e+20}, "seebeck_coefficient_at_that_power_factor_microvolt_per_K": {"300 K": 131, "600 K": 166, "900 K": 186}, "gap_of_these_bands_eV": 0.91}, "structure": {"cell": {"a": 11.691, "b": 6.172, "c": 6.511, "beta": 122.79}, "sites": [["Si", "4b", 0, 0.2403, 0], ["Te", "2a", 0.1334, 0, 0.366], ["Te", "2a", 0.3617, 0, 0.0793], ["Te", "2a", 0.6264, 0, 0.8926], ["S", "2a", 0.894, 0, 0.717]], "relaxed_in": "r²SCAN+rVV10", "starting_structure": "a calculated one from the Open Quantum Materials Database"}, "ground_state": {"method": "r²SCAN+rVV10", "program": "dft", "energy_above_hull_meV_per_atom": 52, "magnetic_order": "none"}, "notes_on_the_results": {"notes": ["The undoped crystal's own electrons and holes change the coefficient by 10 μV/K or more up to 10¹⁹ per cm³ at 900 K, and the second set's often at heavier doping and lower temperature too. Those values hang on the gap, and on giving electrons and holes the same relaxation time. r²SCAN usually makes a gap too narrow. HSE06 gives these bands a gap of 1.38 eV.", "The bands have a gap of 0.91 eV, against a gap of 0.90 eV without spin–orbit coupling.", "Within 0.3 eV of their top, the valence bands have maxima at a point near k = (0.72, 0, −0.65) (2 valleys, in one spin–orbit branch), at a point near k = (0.72, 0, −0.65) (2 valleys, in one spin–orbit branch, 0.03 eV lower) and at Γ (one valley, 0.10 eV lower). Here k is in the reciprocal axes of the conventional cell. Valleys with a barrier of under 15 meV between them count as one. Where the coupling parts the spins, a valley that is named for a point may lie beside it.", "The undoped values hang on the gap, and the coefficient above all on the assumption that electrons and holes have the same relaxation time. At 600 K they hold only for a perfect crystal, since a real one's defects can outnumber so few carriers. At 300 K the gap is too wide for the sums to give them."]}, "run_times": {"this_property": ["r²SCAN single point, 2 runs (6 atoms): 7 s (48 k-points) and 18 s (200 k-points) on 4 vCPUs (AMD EPYC).", "r²SCAN single point with band energies (6 atoms, 120 k-points, bands at 199 k-points): 16 s on 16 vCPUs (AMD EPYC).", "r²SCAN single point with band energies, 2 runs (6 atoms, 120 k-points): 14 s (bands at 10 k-points) and 16 s (bands at 26 k-points) on 4 vCPUs (AMD EPYC).", "r²SCAN+SOC single point with band energies, 3 runs (6 atoms, 120 k-points): from 20 s (bands at 58 k-points) to 38 s (bands at 187 k-points) on 16 vCPUs (AMD EPYC), summing to 80 s.", "BoltzTraP2, band interpolation and Boltzmann transport (6 atoms, 10 bands, 291 irreducible k-points): 7 s on 4 vCPUs (AMD EPYC).", "BoltzTraP2, band interpolation and search for valleys (6 atoms, 10 bands, 291 irreducible k-points): 5 s on 4 vCPUs (AMD EPYC).", "Together these used 30 vCPU-minutes."]}}